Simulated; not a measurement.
{"fragment": "Ir(hfac)(CO)2", "formula": "IrC7HO4F6", "covered_by": "CO*, 9 in the cell, or 5.6 a nm²", "abbreviations": {"hfac": "hexafluoroacetylacetonate, C5HO2F6"}, "face": "Ir(111)", "about": "Part of a network of reactions for the thermal atomic layer deposition of Ir on itself. The slab was cut from the crystal at rev-vdW-DF2's lattice (a = 3.859 Å), and is 11.1 Å thick, with its lowest 67% of atoms held. In rev-vdW-DF2's tests of this slab with Cl, CO and an adatom, a finer k-mesh than the energies' moved an energy of adsorption by up to 0.02 eV (1.0%), a wider cell (where the site was the same) by 0.05 eV (2.3%), and more held layers by 0.06 eV (2.9%), where the percentages are of those energies' mean size.", "method": "Plane-wave PAW DFT in our DFT code. rev-vdW-DF2 made the structures and vibrations, from starts that learned potentials proposed, and r²SCAN+rVV10, optB88-vdW and RPBE are single points on those structures. optB88-vdW is close kin to rev-vdW-DF2, so their agreement shows little. RPBE has no dispersion, so it binds large fragments too weakly, to the slab and to each other. A star marks what is adsorbed. Energies are electronic, with no zero-point energy unless they say so. PET-MAD ran with D3 dispersion. The slab is Ir150, with its lowest 100 atoms held, in a cell of 1.61 nm² by 32.5 Å, with a dipole correction. Its k-mesh is 2×2 shifted for structures and 3×3 shifted for energies, which are extrapolated from a Gaussian smearing of 0.2 eV. Each energy had a search for lower electronic states. rev-vdW-DF2's also tested for a magnet, and the other methods have spin only where it found one. In a bond or a structure the slab's atoms are marked (s) and the layer's (l), and z is from the slab's highest atom under the layer alone. Atoms count as bonded within 1.22 times the sum of their covalent radii plus 0.1 Å, and hollows of different stacking aren't told apart. Wavenumbers are with the slab held still, so by the reduced mass the stretch of a bond to one of its atoms is too low, by up to about half where that atom is much the lighter. The layer is held still too, so the stretch of a heavy atom's bond to one of its light atoms can be several times too low. The layer's copies are spectators, and whatever the equation names is added to them. Every structure has that same count, which stay whole on the slab but are arranged anew, and its energy is taken against the layer alone, as its own search arranged it, which needn't be the lowest way. What is added can squeeze the spectators into the rest of a small cell, which can cost more than on a wide face at this coverage. Only a metal atom that is added, bare or in a complex, may bond to spectators, and not if one of its ligands is their like. Any other bond to one counts as another species, and so as another step. Whether such a layer would form, or last at a process's temperature, isn't tested here.", "the_layer_alone_in_rev-vdW-DF2": {"copies_by_their_bonds": {"C to 1 Ir": 9}}, "known_errors": ["Against 9 binding energies of H, O and small molecules on Ru, Rh and Ir, derived from measurements, the mean absolute error was 0.33 eV (29% of the mean size) in rev-vdW-DF2, 0.49 (43%) in r²SCAN+rVV10, 0.33 (29%) in optB88-vdW and 0.29 (25%) in RPBE. In rev-vdW-DF2, all of them were too strong. RPBE's error is mostly that of NH₃ and two alkanes, which it binds too weakly or not at all. In rev-vdW-DF2, 7 differences between them of over 0.2 eV (0.61 on average) were 25% off, and 100% had the right sign. So rev-vdW-DF2 missed our pass mark (0.2 eV and 25%, with differences under 50% off and 85% right in sign). Trends between faces are barely tested. No measured case had a halogen, a precursor or a large ligand, or was on Mo or a compound.", "In all 26 whole reactions that were checked against tabulated enthalpies (of metal halides, carbonyls and RuO₄), all four methods put the way from the gaseous precursor to the film too far uphill, by a mean 1.6 to 1.9 eV a molecule (47% to 57% of the mean size). Their spread doesn't show this error, and how it's shared among the steps is unknown.", "That check is of clean faces. Among spectators only two values were checked, water's binding among O on Ru and CO's barrier to burning among O on Rh (with 0.44 of a layer, against the measured 0.5), and the mean absolute error was 0.18 eV (20% of the mean size) in rev-vdW-DF2, 0.33 (37%) in r²SCAN+rVV10, 0.18 (21%) in optB88-vdW and 0.27 (30%) in RPBE. These are too few for a pass.", "A lower arrangement may exist. A fragment that is no step's reactant has seldom had such a start.", "Of 161 random states and tops on covered faces, a search twice as long from another seed found one lower by over 0.1 eV for 29 (18%), by 1.12 eV at most, and only a higher one for 25. It found one for 1 of the 2 that had none.", "In 14 random cases with no spin in the narrower cells, VASP's r²SCAN+rVV10 gave the saddles' heights over their two ends within 0.008 eV of this program's on average (1.0% of their mean size), and 0.04 eV at worst."], "search": "The learned potential PET-MAD relaxed 56 starts, and then 48 changes to the lowest. The starts brought the free molecule down onto the layer or into a hole in it, or took its poses from the clean face, so a lower form may lie behind a barrier. Another learned potential relaxed the lowest again. DFT relaxed 4 of the proposed structures.", "reaction": "Ir(hfac)(CO)2(g) → Ir(hfac)(CO)2*", "its_energy_eV": {"covered": {"rev-vdW-DF2": -1.51, "r²SCAN+rVV10": -2.41, "optB88-vdW": -1.6, "RPBE": 2.35, "range": "4.76 eV, 242% of their mean size (0.90 eV without RPBE)", "signs": "differ, but only by RPBE's"}, "clean": {"rev-vdW-DF2": -2.85, "r²SCAN+rVV10": -3.62, "optB88-vdW": -2.84, "RPBE": -0.07}}, "rise_from_the_clean_face_eV": {"rev-vdW-DF2": 1.33, "r²SCAN+rVV10": 1.21, "optB88-vdW": 1.25, "RPBE": 2.42, "range": "1.21 eV, 78% of their mean size (0.12 eV without RPBE)", "signs": "agree"}, "entrance": "PET-MAD pressed the molecule through the layer onto the slab and lifted it off in several ways, and DFT relaxed only the highest point of the lowest one or two, with the height of its centre held and springs that keep its bonds from stretching far, which can raise it. A point whose layer then moved by over 0.8 Å is passed over, so the easiest way in may be lower. It lay 4.2 Å from the slab, and at -0.31 eV against the free molecule in rev-vdW-DF2. So no clear barrier over the gas was seen, but the potential may hide one further in.", "in_rev-vdW-DF2": {"bonded": "Ir to 3 Ir; C to 1 Ir (×3); O to 1 Ir", "bonded_on_the_clean_face": "Ir to 3 Ir; C to 1 Ir (×4)", "bonds_to_the_slab_Å": {"Ir1–Ir(s)": [2.73, 2.74, 3.07], "C2–Ir(s)": [1.94], "O6–Ir(s)": [2.08], "C7–Ir(s)": [2.17], "C8–Ir(s)": [2.2]}, "own_bonds_Å": {"Ir1–C2": 2.11, "C2–O3": 1.18, "Ir1–C4": 1.83, "C4–O5": 1.16, "Ir1–O6": 2.14, "O6–C7": 1.43, "C7–C8": 1.51, "C8–C10": 1.44, "Ir1–O11": 2.04, "C10–O11": 1.26, "C10–C12": 1.55, "C12–F13": 1.36, "C12–F14": 1.35, "C12–F15": 1.33, "C7–C16": 1.54, "C16–F17": 1.36, "C16–F18": 1.35, "C16–F19": 1.35}, "bader_charge_e": -0.59, "bader_charges_e": {"Ir1": 0.77, "C2": 0.81, "O3": -1.06, "C4": 0.98, "O5": -1.08, "O6": -0.97, "C7": 0.4, "C8": -0.09, "C10": 0.82, "O11": -1.04, "C12": 1.8, "F13": -0.64, "F14": -0.61, "F15": -0.61, "C16": 1.75, "F17": -0.61, "F18": -0.63, "F19": -0.64}, "work_function_eV": {"the_layer_alone": 6.1, "with_it": 6.05}, "wavenumbers_cm-1": "28 54 56 62 67 72 74 83 91 95 116 130 146 171 186 206 223 234 251 275 339 379 395 438 444 446 468 474 493 500 510 519 542 562 569 590 632 677 702 746 775 850 888 985 1014 1059 1072 1093 1114 1146 1176 1216 1356 1491 1797 2014 2970", "to_the_nearest_spectators_Å": ["F19–O(l) 2.83", "C4–O(l) 2.89", "F13–O(l) 2.92"], "structure_Å": "Ir1 0.00 0.00 2.18; C2 2.08 0.20 1.89; O3 2.90 0.11 2.74; C4 0.15 1.70 2.85; O5 0.33 2.72 3.35; O6 0.03 -2.10 1.77; C7 -1.02 -3.06 1.83; C8 -2.38 -2.40 1.96; H9 -3.17 -3.15 2.14; C10 -2.56 -1.29 2.86; O11 -1.73 -0.39 3.19; C12 -3.89 -1.20 3.64; F13 -4.95 -1.29 2.81; F14 -3.95 -2.23 4.51; F15 -3.99 -0.06 4.32; C16 -0.71 -3.98 3.03; F17 -0.73 -3.27 4.18; F18 -1.63 -4.97 3.15; F19 0.51 -4.55 2.93; Ir(s) 0.22 -1.81 -0.29; Ir(s) -1.16 0.56 -0.23; Ir(s) 1.62 0.56 0.04; Ir(s) -1.14 -4.09 -0.07; Ir(s) -2.59 -1.78 -0.14; O(l) 2.52 -6.54 2.94; O(l) -2.62 2.53 2.95; O(l) -6.22 -3.91 2.94"}, "run_times": ["a search for a fragment's layers with the learned potential PET-MAD (212 atoms): 5,103 s on 16 vCPUs (AMD EPYC).", "anneals by molecular dynamics, and relaxations with a learned potential, and not DFT (168 atoms): 141 s on one shared H100.", "relaxations with a learned potential, and not DFT, 2 runs (168 to 187 atoms): 1 to 4 s each on one shared H100.", "rev-vdW-DF2 relaxation of a slab in our DFT code, 8 runs (168 to 187 atoms): 200 to 1,738 s each on 16 vCPUs (AMD EPYC, Intel Xeon).", "a run of our DFT code that needed more memory, 6 runs (168 to 187 atoms): 357 to 1,015 s each on 16 vCPUs (AMD EPYC, Intel Xeon).", "rev-vdW-DF2 single point on a slab in our DFT code, with a search for lower electronic states, 3 runs (168 atoms): 722 to 2,534 s each on 32 vCPUs (AMD EPYC, Intel Xeon).", "a search for a fragment's poses with the learned potential PET-MAD (169 atoms): 2,943 s on 16 vCPUs (AMD EPYC).", "a search for a fragment's poses among spectators with the learned potential PET-MAD (187 atoms): 4,409 s on 16 vCPUs (Intel Xeon).", "r²SCAN+rVV10 single point on a slab in our DFT code, with a search for lower electronic states, 4 runs (168 to 187 atoms): 895 to 3,837 s each on 16 vCPUs (AMD EPYC, Intel Xeon).", "optB88-vdW single point on a slab in our DFT code, with a search for lower electronic states, 4 runs (168 to 187 atoms): 353 to 721 s each on 16 vCPUs (AMD EPYC, Intel Xeon).", "RPBE single point on a slab in our DFT code, with a search for lower electronic states, 4 runs (168 to 187 atoms): 244 to 765 s each on 16 vCPUs (AMD EPYC, Intel Xeon).", "rev-vdW-DF2 single point on a slab in our DFT code, with a search for lower electronic states, 2 runs (168 atoms): 138 to 229 s each on 16 vCPUs (AMD EPYC, Intel Xeon).", "a run of our DFT code that needed more memory, 2 runs (187 atoms): 1,130 to 1,531 s each on 32 vCPUs (AMD EPYC, Intel Xeon).", "rev-vdW-DF2 single point on a slab in our DFT code, with a search for lower electronic states, 2 runs (187 atoms): 713 to 1,514 s each on 60 vCPUs (AMD EPYC).", "rev-vdW-DF2 force constants of an adsorbate by finite differences in our DFT code, 4 runs (187 atoms): 2,855 to 5,114 s each on 16 vCPUs (Intel Xeon).", "rev-vdW-DF2 relaxation with a molecule's height held in our DFT code, with the learned potential PET-MAD choosing the steps (187 atoms): 950 s on 16 vCPUs (AMD EPYC).", "rev-vdW-DF2 relaxation with a molecule's height held in our DFT code, with the learned potential PET-MAD choosing the steps (187 atoms): 810 s on 32 vCPUs (AMD EPYC)."]}